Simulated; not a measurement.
{"material": "amorphous Hf₀.₆Zr₀.₄O₂ on GaAs", "family": "amorphous insulators on silicon, germanium and other cubic channels", "design": {"channel": "GaAs", "host": "Hf", "guest": "Zr", "share": 0.4, "nitrogen": 0}, "what": "one cell of amorphous Hf₀.₆Zr₀.₄O₂", "formula": "Hf20Zr13O66", "method": "Quenched from the melt with the learned potential PET-MAD, which also gave the vibrations, and relaxed with its cell in r²SCAN (our DFT code). The gap with vibrations is from one snapshot, so its difference from the gap at rest is noisy. A gap is at Γ. It passes over one filled level for every 20 anions, and up to as many empty ones that are spread over fewer than ten atoms. The optical permittivity is from r²SCAN in VASP.", "check_against_measurements": {"summary": "This method failed its check, against internal photoemission from one group on 12 channels and photoemission from seven groups on silicon. Between channels, a change in the insulator's conduction edge over the channel's valence edge was 0.68 eV off (root mean square), where 0.5 was allowed and predicting no change gives 0.70. A change of insulator was 0.69 eV off for electrons, against 0.64, and 0.87 for holes, against 0.92. Without silica, both were about twice as far off as predicting no change. Against internal photoemission, the conduction edges of insulators other than silica lay 0.5 eV too low on silicon, on average, and 0.5 eV too high on germanium. Barriers for holes were 0.7 eV too high on average, and Al₂O₃'s and HfO₂'s on silicon 0.9 to 2.3 eV too high. Nine of the alloy channels weren't compared, SiGe among them. The channel's gap, which the barrier for electrons subtracts, is unchecked, as are the density, the permittivity and the bonds.", "properties": {}}, "caveats": ["By our own rule, a cell is partly crystallised if its cations' strongest Bragg peak is over half a perfect crystal's. Glassy ones have 0.15 to 0.4 of it, and some lie between.", "The hybrid's gaps of these glasses can miss those of real films by about 2 eV either way. Silica's is 9.9 eV against a measured 8.9 (Afanas'ev and Stesmans, 2000)."], "quench_ps": 13.8, "partly_crystallised": false, "density_g_cm3": 7.332, "optical_permittivity_zz": 4.141, "gap_ev": {"r2scan": 4.362, "hse06": 5.455, "dielectric_dependent_pbe0": 6.141, "dielectric_dependent_pbe0_with_vibrations": 6.104}, "cations": {"Hf": {"anions_around": 6.3, "median_bond_angstrom": 2.116}, "Zr": {"anions_around": 6.385, "median_bond_angstrom": 2.124}}, "largest_force_left_ev_angstrom": 0.039, "structure_from_learned_potential": {"lattice_angstrom": [[10.965, 0.0, 0.0], [0.0, 10.965, 0.0], [0.0, 0.0, 10.965]], "sites_fractional": [["O", 0.801, 0.9193, 0.0701], ["Hf", 0.5565, 0.1952, 0.8506], ["Hf", 0.4964, 0.5947, 0.2336], ["Hf", 0.9788, 0.279, 0.9475], ["O", 0.4425, 0.0324, 0.3594], ["O", 0.812, 0.4333, 0.5337], ["O", 0.3609, 0.11, 0.5902], ["Hf", 0.9569, 0.751, 0.6063], ["Hf", 0.9672, 0.0696, 0.7046], ["Zr", 0.9513, 0.4816, 0.186], ["O", 0.4083, 0.1591, 0.9426], ["O", 0.8435, 0.5984, 0.2861], ["Hf", 0.3814, 0.9846, 0.9529], ["Zr", 0.1213, 0.8369, 0.8399], ["O", 0.0811, 0.892, 0.6559], ["O", 0.2232, 0.3856, 0.674], ["O", 0.7609, 0.5119, 0.8281], ["O", 0.3585, 0.967, 0.148], ["Hf", 0.4248, 0.4463, 0.6883], ["O", 0.2593, 0.9525, 0.8075], ["Zr", 0.3878, 0.6338, 0.9486], ["Hf", 0.6351, 0.8029, 0.9783], ["O", 0.5781, 0.6286, 0.9026], ["O", 0.7881, 0.6781, 0.0278], ["O", 0.1, 0.0372, 0.1963], ["O", 0.4486, 0.8079, 0.9319], ["O", 0.8584, 0.4241, 0.0278], ["O", 0.3178, 0.675, 0.1149], ["O", 0.595, 0.7986, 0.6238], ["Hf", 0.803, 0.7584, 0.203], ["O", 0.4255, 0.318, 0.5701], ["O", 0.175, 0.4139, 0.4433], ["Zr", 0.1546, 0.5372, 0.7522], ["O", 0.459, 0.7624, 0.3377], ["O", 0.7038, 0.0743, 0.8745], ["O", 0.6523, 0.2873, 0.4455], ["O", 0.166, 0.7548, 0.3317], ["Hf", 0.2841, 0.091, 0.2694], ["O", 0.621, 0.1884, 0.6712], ["O", 0.5844, 0.572, 0.399], ["O", 0.5412, 0.379, 0.822], ["O", 0.1355, 0.8595, 0.023], ["Zr", 0.5082, 0.1683, 0.4819], ["O", 0.6025, 0.7428, 0.154], ["O", 0.9324, 0.8295, 0.4414], ["O", 0.5637, 0.9639, 0.0498], ["Hf", 0.7187, 0.4478, 0.3752], ["O", 0.6505, 0.0698, 0.2413], ["O", 0.0743, 0.1334, 0.9492], ["Hf", 0.5285, 0.9211, 0.2424], ["O", 0.1293, 0.2179, 0.353], ["O", 0.8704, 0.3469, 0.2938], ["Zr", 0.2349, 0.364, 0.2604], ["O", 0.9141, 0.0421, 0.3366], ["O", 0.8891, 0.1533, 0.0867], ["O", 0.469, 0.5043, 0.0605], ["O", 0.6438, 0.2654, 0.0074], ["O", 0.2899, 0.2323, 0.157], ["O", 0.9681, 0.9487, 0.8616], ["Hf", 0.6771, 0.6547, 0.7294], ["O", 0.7097, 0.8554, 0.3284], ["O", 0.8103, 0.6602, 0.6133], ["O", 0.5507, 0.5672, 0.6392], ["O", 0.3475, 0.8231, 0.5689], ["O", 0.3411, 0.5816, 0.5579], ["Hf", 0.0608, 0.9129, 0.3398], ["Zr", 0.7062, 0.0929, 0.0721], ["Zr", 0.9766, 0.1997, 0.2605], ["Zr", 0.6388, 0.4535, 0.9963], ["O", 0.9944, 0.6864, 0.7907], ["Hf", 0.2559, 0.9668, 0.6089], ["O", 0.0382, 0.4436, 0.8609], ["O", 0.2194, 0.6842, 0.858], ["Hf", 0.2093, 0.5893, 0.4315], ["O", 0.9799, 0.8242, 0.1893], ["Hf", 0.9047, 0.5791, 0.9162], ["O", 0.1212, 0.1312, 0.6315], ["Hf", 0.4788, 0.7079, 0.5149], ["O", 0.198, 0.9939, 0.4251], ["O", 0.3262, 0.5019, 0.8322], ["Hf", 0.9883, 0.9849, 0.0437], ["O", 0.094, 0.6241, 0.5797], ["O", 0.8684, 0.1451, 0.5547], ["O", 0.6481, 0.4741, 0.1915], ["O", 0.7163, 0.8183, 0.8175], ["O", 0.4974, 0.0049, 0.7952], ["O", 0.119, 0.5389, 0.2532], ["Zr", 0.7895, 0.9713, 0.4521], ["O", 0.6284, 0.0179, 0.5217], ["O", 0.8981, 0.2308, 0.7806], ["O", 0.0229, 0.6105, 0.0581], ["Zr", 0.2348, 0.2593, 0.5395], ["Zr", 0.648, 0.9655, 0.71], ["Hf", 0.146, 0.7103, 0.1511], ["O", 0.3477, 0.5117, 0.3062], ["O", 0.06, 0.329, 0.1375], ["O", 0.3496, 0.24, 0.3789], ["O", 0.8417, 0.933, 0.6354], ["Zr", 0.7739, 0.283, 0.6168]]}, "structure_after_r2scan": {"lattice_angstrom": [[11.084, 0.084, -0.141], [0.084, 10.936, 0.232], [-0.141, 0.232, 10.866]], "sites_fractional": [["O", 0.8017, 0.9199, 0.0736], ["Hf", 0.5578, 0.1964, 0.8503], ["Hf", 0.4929, 0.5943, 0.2316], ["Hf", 0.9767, 0.2782, 0.9467], ["O", 0.4484, 0.039, 0.3536], ["O", 0.8134, 0.4345, 0.534], ["O", 0.3626, 0.0998, 0.5862], ["Hf", 0.9505, 0.7535, 0.6068], ["Hf", 0.9686, 0.0681, 0.6934], ["Zr", 0.9523, 0.4791, 0.1869], ["O", 0.403, 0.1638, 0.925], ["O", 0.8461, 0.5933, 0.2869], ["Hf", 0.3787, 0.9895, 0.9521], ["Zr", 0.1182, 0.8363, 0.842], ["O", 0.0787, 0.893, 0.6542], ["O", 0.2227, 0.3878, 0.6783], ["O", 0.7554, 0.5154, 0.8333], ["O", 0.3563, 0.9718, 0.1461], ["Hf", 0.4247, 0.451, 0.6847], ["O", 0.2585, 0.9473, 0.8085], ["Zr", 0.3866, 0.6384, 0.9483], ["Hf", 0.6304, 0.8086, 0.977], ["O", 0.5747, 0.6362, 0.9], ["O", 0.7867, 0.6798, 0.0282], ["O", 0.1001, 0.0356, 0.1976], ["O", 0.4447, 0.8123, 0.9419], ["O", 0.858, 0.4248, 0.0295], ["O", 0.3188, 0.6734, 0.1165], ["O", 0.5917, 0.805, 0.619], ["Hf", 0.8038, 0.7569, 0.2029], ["O", 0.4237, 0.3102, 0.5848], ["O", 0.1731, 0.4091, 0.4433], ["Zr", 0.1528, 0.5363, 0.7559], ["O", 0.4562, 0.7656, 0.3324], ["O", 0.7047, 0.0767, 0.8828], ["O", 0.648, 0.2933, 0.4461], ["O", 0.1694, 0.75, 0.3276], ["Hf", 0.2837, 0.0902, 0.2703], ["O", 0.6232, 0.1829, 0.672], ["O", 0.5857, 0.5719, 0.396], ["O", 0.5447, 0.3821, 0.8207], ["O", 0.136, 0.8634, 0.0243], ["Zr", 0.5074, 0.1725, 0.4833], ["O", 0.605, 0.7431, 0.1534], ["O", 0.9298, 0.8231, 0.4341], ["O", 0.5629, 0.9715, 0.0555], ["Hf", 0.7206, 0.4505, 0.3718], ["O", 0.6676, 0.058, 0.2546], ["O", 0.0765, 0.1357, 0.955], ["Hf", 0.5287, 0.9217, 0.243], ["O", 0.1357, 0.2116, 0.3539], ["O", 0.874, 0.3432, 0.2969], ["Zr", 0.2378, 0.3642, 0.2616], ["O", 0.9188, 0.0403, 0.3381], ["O", 0.8902, 0.1543, 0.0854], ["O", 0.469, 0.5049, 0.059], ["O", 0.6411, 0.2641, 0.0118], ["O", 0.2912, 0.2347, 0.157], ["O", 0.9699, 0.9541, 0.86], ["Hf", 0.672, 0.6606, 0.7294], ["O", 0.7066, 0.8412, 0.3328], ["O", 0.8085, 0.6612, 0.6198], ["O", 0.5517, 0.5698, 0.6362], ["O", 0.3468, 0.8153, 0.5784], ["O", 0.3445, 0.5795, 0.5475], ["Hf", 0.0611, 0.906, 0.3386], ["Zr", 0.7104, 0.0919, 0.077], ["Zr", 0.9818, 0.1984, 0.2623], ["Zr", 0.638, 0.4538, 0.9949], ["O", 0.9935, 0.6905, 0.792], ["Hf", 0.256, 0.9614, 0.6088], ["O", 0.0343, 0.4445, 0.8624], ["O", 0.208, 0.6777, 0.8769], ["Hf", 0.2038, 0.5853, 0.4324], ["O", 0.9818, 0.8213, 0.187], ["Hf", 0.9006, 0.5826, 0.9159], ["O", 0.124, 0.1304, 0.63], ["Hf", 0.477, 0.711, 0.5122], ["O", 0.2, 0.9818, 0.4243], ["O", 0.3316, 0.5156, 0.8221], ["Hf", 0.9895, 0.9859, 0.0436], ["O", 0.0947, 0.6255, 0.5815], ["O", 0.8682, 0.1498, 0.5488], ["O", 0.6487, 0.4738, 0.1897], ["O", 0.7166, 0.8203, 0.8179], ["O", 0.5054, 0.9987, 0.8016], ["O", 0.1199, 0.5372, 0.2522], ["Zr", 0.7816, 0.9708, 0.4357], ["O", 0.6305, 0.0234, 0.517], ["O", 0.8992, 0.2268, 0.7764], ["O", 0.0186, 0.6124, 0.0569], ["Zr", 0.2386, 0.2584, 0.5477], ["Zr", 0.6496, 0.9698, 0.7071], ["Hf", 0.1466, 0.707, 0.1468], ["O", 0.349, 0.5089, 0.3057], ["O", 0.0596, 0.3295, 0.1386], ["O", 0.3497, 0.2442, 0.3831], ["O", 0.8419, 0.9309, 0.6274], ["Zr", 0.7745, 0.2821, 0.6162]]}, "run_times": ["r²SCAN and HSE06 on the channel's crystal in our DFT code (8 atoms): 46 s on 16 vCPUs (Intel Xeon).", "melt, quench and vibrations of the glass with PET-MAD, 6 runs (99 atoms): 1,323 to 3,395 s each on 4 vCPUs (AMD EPYC, Intel Xeon).", "r²SCAN relaxation of the glass in our DFT code, 6 runs (99 atoms): 97 to 280 s each on 16 vCPUs (AMD EPYC, Intel Xeon).", "levels of the glass in our DFT code, once with HSE06 and twice with dielectric-dependent PBE0, 6 runs (99 atoms): 339 to 911 s each on 16 vCPUs (AMD EPYC, Intel Xeon).", "melt and quench of the insulator on the channel with PET-MAD, 10 runs (226 atoms): 552 to 1,544 s each on 16 vCPUs (AMD EPYC, Intel Xeon).", "r²SCAN relaxation of the stack in our DFT code, 10 runs (226 atoms): 315 to 813 s each on 16 vCPUs (AMD EPYC, Intel Xeon)."]}